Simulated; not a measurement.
{"series": "Guests put into the same voids of amorphous Pd₈₀Si₂₀, in which only the guest changes", "guest": "W", "host": "amorphous Pd₈₀Si₂₀", "what": "One extra W atom, put in turn into each cell's roomiest void and the roomiest that lies 4.5 Å or more from that, and the lowest way that was found out of the place in which it comes to rest. That can be the site of a host atom, which it has pushed away. These are single hops, often uphill or with neighbours moving too, and not a path across the film.", "method": "Plane-wave PAW DFT in our DFT code, in neutral cells at the host's own lattice, with a Gaussian smearing of 0.1 eV and no vibrational terms. r²SCAN relaxed the atoms to about 0.025 eV/Å, and ran climbing-image elastic bands to 0.06, at the one k-point (¼, ¼, ¼) and without the program's default test that a top has only one unstable direction. Its energies are single points with a search for lower electronic states, on a shifted 2×2×2 mesh, with a smooth cutoff centred on 510 eV, and are extrapolated to no smearing. PBEsol and RPBE have the same structures, scaled to the host's volume in that functional, with no relaxation or search of their own, so a very low barrier can come out negative. They start from r²SCAN's state, or for a foreign guest from V to Ni afresh, with a moment on it.", "search": "The learned potential PET-MAD-S 1.6 let the guest fall, up to six times, to any lower state that it found within 2 Å or behind a barrier under 0.3 eV. It then pulled it in up to 16 directions until it rested in a well 2 Å or more away, and relaxed up to six of those paths. r²SCAN ran up to four of the lowest. From r²SCAN's start, another learned potential then made bands to up to 32 points around the guest, and r²SCAN ran up to three of the lowest. Where r²SCAN met a lower start, both searches proposed again from there, for up to six rounds in all. r²SCAN's lowest band from the last start that moves the guest 1.8 Å or more is given, with any that ends in a well preferred.", "definitions": "The solution energy is the cell's with the guest, less the host's and that of an atom of the guest's element. Where the host relaxed to a lower state once the guest was taken out, that state is the reference (host_settled_by_eV). The barrier is the path's top over its start, and the top over the element is the sum of those two. Any settling of the glass along the path counts in its top and end. An element's reference is its crystal, relaxed in each functional: body-centred cubic W. A rate is (kT/h) exp(−barrier/kT), with that prefactor assumed, for a guest that is already at the start. It ignores the hop back, and so is no rate of diffusion. Neighbours lie within 0.45 Å of the sum of the two covalent radii. Charges and volumes are Bader's, and are null where the program warned of unstable basins at or beside the guest, and for Be, whose charges proved erratic. Moments are Hirshfeld's, and in a host that is otherwise no magnet a small one on the cell alone may be an artefact. atoms_near lists those within 3.6 Å of the guest, by their x, y and z from it in Å. band is at the one k-point, and gives each image's distance of the guest from its start in Å, and its energy in eV. Of the other bands, an unfinished one was usually stopped as too high, so its top is no saddle, and one to no well ends under 0.05 eV below its top. band's_warnings are the program's own codes. estimated_change_at_a_relaxed_volume_eV comes from the pressures and the bulk modulus, and isn't included in any value.", "lab_check": "This missed its check. In 16 scored cases in Pd–Cu–Si and Fe–Ni–B glasses, the main method's mean barrier was on average 58% from the measured activation energy of diffusion (as tabulated by Faupel et al., Rev. Mod. Phys., 2003), and too low in all, where our mark was 25%. So these single hops' barriers and rates shouldn't be taken for those of long-range diffusion. Changes between guests in one glass were off by a mean of 0.84 eV, or 95% of their measured size, and 29 of the 45 over 0.3 eV had the right sign. No solution energy was checked.", "known_errors": "Sites differ, so in nitrides and carbides a case's mean solution energy has a standard error of about 0.24 eV (34% of its typical size), and its mean barrier one of 0.23 eV (18%). In other hosts those are 0.16 eV (26%) and 0.18 eV (16%). A missed path leaves a barrier too high, and a missed site leaves a solution energy too high and usually its barrier too low. A settling of the glass that no run exposed counts as binding, and leaves a solution energy too low. The later rounds of the search lowered the first round's top by over 0.1 eV in 161 of 791 voids. In 5% of hops the motion across the top is chiefly the host's, so the barrier of the guest's own step may differ. In 15 cases, a search twice as hard from another seed moved 90 solution energies by a mean of 0.24 eV (31% of their mean size): 22 down and 14 up by over 0.1 eV, and at worst by 2.0. It moved 88 barriers by a mean of 0.29 eV (22% of their mean size): 22 down and 24 up by over 0.1 eV, and at worst by 2.5. It moved those 15 cases' mean barriers by a mean of 0.16 eV (12% of their mean size). Going from the one k-point to the mesh moved 1309 barriers of voids and vacancies by a mean of 0.05 eV (5% of their mean size), and a 3×3×3 mesh then moved 16 voids' barriers by a mean of 0.02 eV (1% of their mean size). VASP's r²SCAN, on the same structures, differed from 23 barriers by a mean of 0.005 eV (0.5% of their mean size). The test of a top's order left 13 voids' barriers unchanged, 12 of them in metallic glasses. Three more, in trial cells of nitrides, gave no comparison, as the repeat found a lower start. No larger cell was tried.", "the_host": {"cells": "3 periodic cells with no surface, chosen from four or five for a low energy and no strong Bragg peak, though so small a cell can be partly ordered or demixed. Learned potentials quenched them from the melt (NEP89, under 1 GPa, at about 2 and 8 K/ps). The learned PET-MAD-S 1.6 annealed each briefly and kept whichever of 490 or more local disturbances, swaps of unlike atoms among them, lowered it, and r²SCAN relaxed it to about zero stress. Such a glass can still settle further, and a deposited film can be more porous, less pure or crystalline.", "atoms_in_a_cell": {"Pd": 80, "Si": 20}, "in_r²SCAN_without_spin": {"density_g_cm3": 10.2, "one_cell's_rough_bulk_modulus_GPa": 170, "states_at_the_Fermi_level_per_eV_and_atom": 0.42, "mean_Bader_charges_e": {"Pd": -0.27, "Si": 1.08}}}, "over_the_voids": {"solution_energy_eV": {"count": 6, "mean": {"r²SCAN": 1.59, "PBEsol": 1.21, "RPBE": 1.4}, "r²SCAN's_range": [1.12], "r²SCAN's_standard_error": 0.14, "methods'_agreement_beyond_0.05_eV": {"on_each_member's_sign": {"agree": 6, "disagree": 0}, "on_each_pair's_order": {"agree": 11, "disagree": 0, "too_close_to_tell": 4}}}, "barrier_eV": {"count": 6, "mean": {"r²SCAN": 1.03, "PBEsol": 1.07, "RPBE": 0.96}, "r²SCAN's_range": [1.61], "r²SCAN's_standard_error": 0.15, "methods'_agreement_beyond_0.05_eV": {"on_each_member's_sign": {"agree": 6, "disagree": 0}, "on_each_pair's_order": {"agree": 15, "disagree": 0}}}, "top_over_the_element_eV": {"count": 6, "mean": {"r²SCAN": 2.63, "PBEsol": 2.27, "RPBE": 2.35}, "r²SCAN's_range": [2.37, 2.73], "r²SCAN's_standard_error": 0.06, "methods'_agreement_beyond_0.05_eV": {"on_each_member's_sign": {"agree": 6, "disagree": 0}, "on_each_pair's_order": {"agree": 9, "disagree": 0, "too_close_to_tell": 6}}}}, "voids": [{"cell": 1, "barrier_eV": {"PBEsol": 0.53, "RPBE": 0.49}, "end_over_start_eV": {"PBEsol": 0.22, "RPBE": 0.11}, "log10_of_the_hop's_rate_per_s": {"100 °C": {"r²SCAN": 5.6, "PBEsol": 5.7, "RPBE": 6.2, "spread": 0.6}, "400 °C": {"r²SCAN": 9.1, "PBEsol": 9.2, "RPBE": 9.4, "spread": 0.3}}, "in_r²SCAN": {"start's_distance_from_the_void_Å": 0.8, "at_the_start": {"neighbours": {"Pd": {"count": 9, "shortest_Å": 2.42, "mean_Å": 2.67}, "Si": {"count": 3, "shortest_Å": 2.54, "mean_Å": 2.86}}, "charge_e": 1.07, "volume_Å³": 13.5, "moment_μB": 0.0}, "host_atoms_displaced_over_1_Å_at_the_start": {}, "rise_in_the_cell's_pressure_on_insertion_GPa": 2.12, "estimated_change_at_a_relaxed_volume_eV": {"solution_energy": -0.12, "barrier": -0.04}, "at_the_top": {"neighbours": {"Pd": {"count": 10, "shortest_Å": 2.4, "mean_Å": 2.74}, "Si": {"count": 1, "shortest_Å": 2.61, "mean_Å": 2.61}}, "charge_e": 1.09, "volume_Å³": 14.2, "moment_μB": 0.0, "atoms_near": "Pd -0.37 -0.83 -2.21; Pd 1.03 2.14 0.67; Pd -0.98 -0.22 2.40; Si -0.73 -2.27 1.05; Pd -1.68 1.94 0.79; Pd -2.62 -0.59 0.12; Pd 1.59 -2.23 0.04; Pd 1.90 0.08 2.11; Pd 0.83 1.76 -2.10; Pd 2.49 -0.24 -1.47; Pd -2.22 1.18 -1.99"}, "moving_most_across_the_top": "Pd, 4.1 Å from the guest", "at_the_end": {"neighbours": {"Pd": {"count": 10, "shortest_Å": 2.44, "mean_Å": 2.7}, "Si": {"count": 1, "shortest_Å": 3.12, "mean_Å": 3.12}}, "charge_e": 1.2, "volume_Å³": 13.8, "moment_μB": 0.0}, "jump_Å": 2.12, "neighbours_left_behind": 6, "other_atoms_that_moved_over_1_Å": ["Si 2.5", "Pd 1.9", "Pd 1.2"], "band": [[0.0, 0.0], [0.3, 0.35], [1.0, 0.62], [1.2, 0.72], [1.2, 0.71], [1.1, 0.71], [1.2], [1.4, 0.73], [1.4, 0.74], [1.6, 0.69], [2.1, 0.37]], "other_bands'_tops_eV": ["0.84", "0.85", "0.92", "1.22", "1.18 (unfinished)"], "moved_with_spin": false, "rise_in_the_cell's_pressure_from_start_to_top_GPa": 0.36}}, {"cell": 1, "solution_energy_eV": {"r²SCAN": 1.48, "PBEsol": 1.14, "RPBE": 1.29}, "barrier_eV": {"r²SCAN": 1.23, "PBEsol": 1.26, "RPBE": 1.17}, "top_over_the_element_eV": {"r²SCAN": 2.71, "PBEsol": 2.39, "RPBE": 2.47}, "end_over_start_eV": {"r²SCAN": 1.06, "PBEsol": 1.0, "RPBE": 1.06}, "log10_of_the_hop's_rate_per_s": {"100 °C": {"r²SCAN": -3.7, "PBEsol": -4.1, "RPBE": -2.9, "spread": 1.2}, "400 °C": {"r²SCAN": 4.0, "PBEsol": 3.8, "RPBE": 4.4, "spread": 0.6}}, "in_r²SCAN": {"start's_distance_from_the_void_Å": 0.9, "at_the_start": {"neighbours": {"Pd": {"count": 9, "shortest_Å": 2.52, "mean_Å": 2.67}, "Si": {"count": 2, "shortest_Å": 2.61, "mean_Å": 2.67}}, "charge_e": 1.06, "volume_Å³": 13.8, "moment_μB": 0.0, "atoms_near": "Pd 0.83 -2.36 0.24; Pd 1.46 1.37 1.64; Si -2.25 0.14 1.32; Pd 0.99 -0.78 -2.30; Pd 1.42 2.00 -0.97; Pd -1.46 2.22 0.25; Pd -1.62 -1.69 -1.28; Pd -1.14 0.87 -2.26; Si 1.54 -0.94 2.04; Pd -0.87 -1.47 2.24; Pd 2.77 -0.43 -0.29; Pd -3.44 0.40 -0.67"}, "host_atoms_displaced_over_1_Å_at_the_start": {"Si": 1}, "rise_in_the_cell's_pressure_on_insertion_GPa": 1.84, "estimated_change_at_a_relaxed_volume_eV": {"solution_energy": -0.09, "barrier": -0.01}, "at_the_top": {"neighbours": {"Pd": {"count": 9, "shortest_Å": 2.5, "mean_Å": 2.75}, "Si": {"count": 2, "shortest_Å": 2.45, "mean_Å": 2.45}}, "charge_e": 0.81, "volume_Å³": 14.4, "moment_μB": 0.0, "atoms_near": "Si -1.70 -1.04 -1.43; Si 1.48 -1.83 0.69; Pd 2.33 0.92 0.02; Pd -0.28 2.36 0.97; Pd -1.40 -2.10 0.78; Pd -0.11 -0.48 2.60; Pd -1.63 1.54 -1.45; Pd -2.37 0.59 1.13; Pd 0.98 1.18 -2.32; Pd 0.26 -2.65 -1.29; Pd 2.52 -1.16 -1.83"}, "moving_most_across_the_top": "Si, 7.1 Å from the guest", "at_the_end": {"neighbours": {"Pd": {"count": 9, "shortest_Å": 2.53, "mean_Å": 2.79}, "Si": {"count": 3, "shortest_Å": 2.45, "mean_Å": 2.7}}, "charge_e": 0.83, "volume_Å³": 14.5, "moment_μB": 0.0}, "jump_Å": 2.15, "neighbours_left_behind": 4, "other_atoms_that_moved_over_1_Å": ["Si 1.6", "Pd 1.4", "Pd 1.0", "Pd 1.0", "Si 1.0", "Si 1.0", "Pd 1.0"], "band": [[0.0, 0.0], [0.2, 0.24], [0.8, 1.16], [1.4, 1.31], [1.7, 1.33], [1.8], [2.1, 1.31]], "other_bands'_tops_eV": ["1.53", "1.82 (unfinished)", "1.88 (unfinished)", "2.10 (unfinished)", "2.19 (unfinished)"], "moved_with_spin": false, "rise_in_the_cell's_pressure_from_start_to_top_GPa": 0.08}}, {"cell": 2, "solution_energy_eV": {"r²SCAN": 1.57, "PBEsol": 1.23, "RPBE": 1.39}, "barrier_eV": {"PBEsol": 0.99, "RPBE": 0.89}, "top_over_the_element_eV": {"r²SCAN": 2.54, "PBEsol": 2.22, "RPBE": 2.29}, "end_over_start_eV": {"r²SCAN": 0.07, "PBEsol": 0.31, "RPBE": -0.03}, "log10_of_the_hop's_rate_per_s": {"100 °C": {"r²SCAN": -0.2, "PBEsol": -0.5, "RPBE": 0.8, "spread": 1.3}, "400 °C": {"r²SCAN": 5.9, "PBEsol": 5.7, "RPBE": 6.5, "spread": 0.8}}, "in_r²SCAN": {"start's_distance_from_the_void_Å": 0.4, "at_the_start": {"neighbours": {"Pd": {"count": 10, "shortest_Å": 2.58, "mean_Å": 2.73}, "Si": {"count": 2, "shortest_Å": 2.62, "mean_Å": 2.63}}, "charge_e": 1.01, "volume_Å³": 13.8, "moment_μB": 0.0, "atoms_near": "Pd -0.41 0.39 2.51; Pd -1.27 1.48 -1.68; Pd 2.30 -1.00 -0.75; Si 0.36 -1.28 -2.26; Si 1.18 2.24 -0.75; Pd 2.10 1.05 1.31; Pd -2.56 0.39 0.75; Pd -0.52 2.49 0.92; Pd -0.28 -2.68 -0.34; Pd -2.05 -1.11 -1.54; Pd 1.24 -1.83 1.73; Pd 1.29 0.86 -2.66"}, "host_atoms_displaced_over_1_Å_at_the_start": {"Pd": 2, "Si": 2}, "rise_in_the_cell's_pressure_on_insertion_GPa": 1.75, "estimated_change_at_a_relaxed_volume_eV": {"solution_energy": -0.08, "barrier": -0.02}, "at_the_top": {"neighbours": {"Pd": {"count": 10, "shortest_Å": 2.54, "mean_Å": 2.79}, "Si": {"count": 3, "shortest_Å": 2.76, "mean_Å": 2.86}}, "charge_e": 1.07, "volume_Å³": 14.3, "moment_μB": 0.0}, "moving_most_across_the_top": "the guest", "at_the_end": {"neighbours": {"Pd": {"count": 10, "shortest_Å": 2.49, "mean_Å": 2.74}, "Si": {"count": 2, "shortest_Å": 2.73, "mean_Å": 2.84}}, "charge_e": 1.13, "volume_Å³": 13.8, "moment_μB": 0.0}, "jump_Å": 2.64, "neighbours_left_behind": 6, "other_atoms_that_moved_over_1_Å": ["Pd 2.3", "Si 1.5", "Si 1.4", "Pd 1.4", "Pd 1.3", "Pd 1.1", "Pd 1.0", "Pd 1.0"], "band": [[0.0, 0.0], [0.1, 0.08], [0.7, 0.66], [1.4, 0.94], [1.8, 0.86], [1.8, 0.84], [1.7, 0.86], [1.8, 0.79], [1.9, 0.62], [2.2, 0.35], [2.6, 0.23]], "other_bands'_tops_eV": ["0.99", "1.22", "1.71", "1.23 (unfinished)", "1.30 (unfinished)"], "moved_with_spin": false, "rise_in_the_cell's_pressure_from_start_to_top_GPa": 0.18}}, {"cell": 2, "solution_energy_eV": {"r²SCAN": 1.63, "PBEsol": 1.23, "RPBE": 1.46}, "barrier_eV": {"r²SCAN": 0.74, "PBEsol": 0.7, "RPBE": 0.68}, "top_over_the_element_eV": {"r²SCAN": 2.37, "PBEsol": 1.93, "RPBE": 2.13}, "end_over_start_eV": {"r²SCAN": 0.33, "PBEsol": 0.35, "RPBE": 0.31}, "log10_of_the_hop's_rate_per_s": {"100 °C": {"r²SCAN": 2.8, "PBEsol": 3.4, "RPBE": 3.7, "spread": 0.9}, "400 °C": {"r²SCAN": 7.6, "PBEsol": 7.9, "RPBE": 8.1, "spread": 0.5}}, "in_r²SCAN": {"start's_distance_from_the_void_Å": 0.9, "at_the_start": {"neighbours": {"Pd": {"count": 11, "shortest_Å": 2.55, "mean_Å": 2.86}, "Si": {"count": 2, "shortest_Å": 2.51, "mean_Å": 2.65}}, "volume_Å³": 14.6, "moment_μB": 0.0}, "host_atoms_displaced_over_1_Å_at_the_start": {"Pd": 4, "Si": 2}, "rise_in_the_cell's_pressure_on_insertion_GPa": 1.65, "estimated_change_at_a_relaxed_volume_eV": {"solution_energy": -0.07, "barrier": -0.04}, "at_the_top": {"neighbours": {"Pd": {"count": 11, "shortest_Å": 2.49, "mean_Å": 2.74}}, "charge_e": 1.14, "volume_Å³": 14.6, "moment_μB": 0.0, "atoms_near": "Pd 1.91 -1.58 -0.25; Pd -2.08 -1.31 0.70; Pd 0.61 2.35 0.82; Pd 0.28 0.80 -2.48; Pd 0.45 -1.75 2.11; Pd -1.67 2.13 -0.66; Pd -2.05 -0.40 -1.86; Pd 2.46 1.03 -0.87; Pd -0.41 -2.78 -0.61; Pd -1.90 1.11 1.92; Pd 2.38 0.30 1.74"}, "moving_most_across_the_top": "Si, 4.2 Å from the guest", "at_the_end": {"neighbours": {"Pd": {"count": 12, "shortest_Å": 2.56, "mean_Å": 2.77}}, "charge_e": 1.16, "volume_Å³": 14.1, "moment_μB": 0.0}, "jump_Å": 2.64, "neighbours_left_behind": 7, "other_atoms_that_moved_over_1_Å": ["Si 4.0", "Pd 1.8", "Si 1.5", "Pd 1.3"], "band": [[0.0, 0.0], [0.7, 0.27], [1.1, 0.45], [1.2, 0.63], [0.9, 0.81], [0.9, 0.86], [1.0], [1.4, 0.88], [1.9, 0.78], [2.2, 0.43], [2.6, 0.32]], "other_bands'_tops_eV": ["1.29", "1.59", "1.41 (unfinished)", "1.60 (unfinished)", "2.19 (unfinished)"], "moved_with_spin": false, "rise_in_the_cell's_pressure_from_start_to_top_GPa": 0.36}}, {"cell": 3, "took_the_site_of_a_host_atom": "Pd", "solution_energy_eV": {"r²SCAN": 1.57, "PBEsol": 1.19, "RPBE": 1.35}, "barrier_eV": {"r²SCAN": 1.11, "PBEsol": 1.17, "RPBE": 1.05}, "top_over_the_element_eV": {"r²SCAN": 2.69, "PBEsol": 2.36, "RPBE": 2.4}, "end_over_start_eV": {"r²SCAN": 0.23, "PBEsol": 0.27, "RPBE": 0.25}, "log10_of_the_hop's_rate_per_s": {"100 °C": {"r²SCAN": -2.2, "PBEsol": -2.9, "RPBE": -1.2, "spread": 1.7}, "400 °C": {"r²SCAN": 4.8, "PBEsol": 4.4, "RPBE": 5.3, "spread": 0.9}}, "in_r²SCAN": {"start's_distance_from_the_void_Å": 2.1, "at_the_start": {"neighbours": {"Pd": {"count": 10, "shortest_Å": 2.52, "mean_Å": 2.77}, "Si": {"count": 2, "shortest_Å": 2.59, "mean_Å": 2.74}}, "charge_e": 1.06, "volume_Å³": 14.2, "moment_μB": 0.0}, "host_atoms_displaced_over_1_Å_at_the_start": {"Pd": 6, "Si": 3}, "rise_in_the_cell's_pressure_on_insertion_GPa": 1.75, "estimated_change_at_a_relaxed_volume_eV": {"solution_energy": -0.09, "barrier": -0.05}, "at_the_top": {"neighbours": {"Pd": {"count": 9, "shortest_Å": 2.47, "mean_Å": 2.83}, "Si": {"count": 2, "shortest_Å": 2.51, "mean_Å": 2.64}}, "volume_Å³": 15.0, "moment_μB": 0.0}, "moving_most_across_the_top": "the guest", "at_the_end": {"neighbours": {"Pd": {"count": 9, "shortest_Å": 2.52, "mean_Å": 2.73}, "Si": {"count": 3, "shortest_Å": 2.63, "mean_Å": 2.85}}, "charge_e": 1.05, "volume_Å³": 14.3, "moment_μB": 0.0}, "jump_Å": 2.68, "neighbours_left_behind": 6, "other_atoms_that_moved_over_1_Å": ["Pd 2.3", "Pd 1.9", "Pd 1.3", "Pd 1.2", "Pd 1.2"], "band": [[0.0, 0.0], [0.1, 0.06], [0.1, 0.2], [0.1, 0.25], [0.2, 0.36], [0.7, 0.81], [1.2, 1.03], [1.8, 0.83], [2.2, 0.61], [2.5, 0.35], [2.7, 0.24]], "other_bands'_tops_eV": ["1.25", "1.25", "1.34", "1.24 (unfinished)", "1.41 (unfinished)"], "moved_with_spin": false, "rise_in_the_cell's_pressure_from_start_to_top_GPa": 0.48}}, {"cell": 3, "solution_energy_eV": {"r²SCAN": 1.12, "PBEsol": 0.58, "RPBE": 0.95}, "barrier_eV": {"r²SCAN": 1.61, "PBEsol": 1.76, "RPBE": 1.47}, "top_over_the_element_eV": {"r²SCAN": 2.73, "PBEsol": 2.34, "RPBE": 2.41}, "end_over_start_eV": {"r²SCAN": 0.86, "PBEsol": 1.03, "RPBE": 0.8}, "log10_of_the_hop's_rate_per_s": {"100 °C": {"r²SCAN": -8.9, "PBEsol": -10.9, "RPBE": -6.9, "spread": 4.0}, "400 °C": {"r²SCAN": 1.1, "PBEsol": 0.0, "RPBE": 2.2, "spread": 2.2}}, "in_r²SCAN": {"start's_distance_from_the_void_Å": 2.7, "at_the_start": {"neighbours": {"Pd": {"count": 11, "shortest_Å": 2.53, "mean_Å": 2.69}}, "charge_e": 1.21, "volume_Å³": 13.5, "moment_μB": 0.0}, "host_atoms_displaced_over_1_Å_at_the_start": {"Pd": 13, "Si": 5}, "rise_in_the_cell's_pressure_on_insertion_GPa": 1.69, "estimated_change_at_a_relaxed_volume_eV": {"solution_energy": -0.09, "barrier": -0.1}, "at_the_top": {"neighbours": {"Pd": {"count": 10, "shortest_Å": 2.47, "mean_Å": 2.69}, "Si": {"count": 1, "shortest_Å": 3.13, "mean_Å": 3.13}}, "charge_e": 1.25, "volume_Å³": 13.7, "moment_μB": 0.0}, "moving_most_across_the_top": "the guest", "at_the_end": {"neighbours": {"Pd": {"count": 11, "shortest_Å": 2.5, "mean_Å": 2.7}, "Si": {"count": 1, "shortest_Å": 2.81, "mean_Å": 2.81}}, "charge_e": 1.18, "volume_Å³": 13.4, "moment_μB": 0.0}, "jump_Å": 2.84, "neighbours_left_behind": 6, "other_atoms_that_moved_over_1_Å": ["Pd 2.4", "Pd 1.6", "Pd 1.3", "Si 1.1", "Pd 1.1"], "band": [[0.0, 0.0], [0.0, 0.15], [0.3, 0.57], [0.7, 1.24], [1.4, 1.54], [1.6, 1.67], [2.0, 1.54], [2.2, 1.55], [2.5, 1.18], [2.7, 0.9], [2.8, 0.78]], "other_bands'_tops_eV": ["1.73", "2.25", "2.18 (unfinished)", "2.39 (unfinished)", "2.67 (unfinished)"], "moved_with_spin": false, "rise_in_the_cell's_pressure_from_start_to_top_GPa": 0.83}}], "run_times": ["a search for paths on the learned potential PET-MAD-S 1.6 (101 atoms): 6,233 s on 16 vCPUs (AMD EPYC).", "r²SCAN relaxations and elastic bands in our DFT code, for a guest in a void, 12 runs (101 atoms): 60 to 171 s each on one H100.", "searches for saddles and their ends with a learned potential, and not DFT, 6 runs (101 atoms): 85 to 210 s each on one shared H100.", "searches for lower electronic states, and single points in r²SCAN, PBEsol and RPBE, in our DFT code, 8 runs (100 to 101 atoms): 31 to 100 s each on one H100.", "r²SCAN relaxation of an element's crystal in our DFT code (1 atoms): 9 s on 8 vCPUs (AMD EPYC).", "PBEsol relaxation of an element's crystal in our DFT code (1 atoms): 7 s on 8 vCPUs (AMD EPYC).", "RPBE relaxation of an element's crystal in our DFT code (1 atoms): 8 s on 8 vCPUs (AMD EPYC).", "searches for lower electronic states, and single points in r²SCAN, PBEsol and RPBE, in our DFT code, 2 runs (100 atoms): 31 to 34 s each on one H200."]}